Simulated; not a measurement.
{"formula": "Co3Sb4O6F6", "space_group": "R3", "property": "infrared spectrum", "method": {"name": "r²SCAN+U (U = 2.3 eV on Co), from the harmonic vibrations at Γ and the Born charges, with those charges from Berry phases, and with the electronic permittivity in HSE06", "program": "dft", "known_error": "In our tests of r²SCAN on 200 measured infrared and Raman lines of 41 crystals, half of the frequencies were within 1.6% and nine in ten within 7%, soft ones worst, but no intensity was compared with a measurement; none of those tests was on a magnet."}, "notes": ["In our tests HSE06's electronic permittivity was 5% below the measured one in MnO, and 7 to 25% below PBEsol+U's in four oxides.", "By symmetry, the optical modes are 18A + 18E, seen in both Raman and infrared spectra.", "Only a few kinds of bond are examined in naming a mode's motion, so it may also stretch others.", "The lines are at their harmonic, transverse frequencies. Stability away from Γ wasn't calculated. Intensities are areas, averaged over directions and for a mole of the formula as it's written. A relative one has the largest as 100. Brackets give the direction of the field that is absorbed. Only the main shares of the kinetic energy are given.", "The values leave out spin–orbit coupling.", "The remaining notes are on the crystal's structure and ground state.", "In our tests on oxides, the gap in r²SCAN with a U missed measured ones by 0.5 eV on average, and was about as often too wide as too narrow.", "r²SCAN+U can choose the wrong magnetic order, or give one to a crystal that really has none.", "With a U, an order of the d orbitals can distort a crystal far more than it really does."], "values": {"infrared_active_lines": 36, "strongest_line_cm-1": 712, "its_intensity_km_per_mol": 2379, "total_intensity_km_per_mol": 9020, "highest_polar_longitudinal_frequency_cm-1": 769, "lines": [{"frequency_cm-1": 30, "symmetry": "E (⊥ c)", "relative_intensity": 0, "raman_active": true, "kinetic_energy": "F 50%, Sb 37%"}, {"frequency_cm-1": 63, "symmetry": "A (∥ c)", "relative_intensity": 0, "raman_active": true, "kinetic_energy": "Sb 67%, F 20%"}, {"frequency_cm-1": 102, "symmetry": "E (⊥ c)", "relative_intensity": 18, "raman_active": true, "kinetic_energy": "F 40%, Sb 34%, Co 25%"}, {"frequency_cm-1": 105, "symmetry": "E (⊥ c)", "relative_intensity": 0, "raman_active": true, "kinetic_energy": "Sb 50%, F 43%"}, {"frequency_cm-1": 109, "symmetry": "A (∥ c)", "relative_intensity": 8, "raman_active": true, "kinetic_energy": "F 46%, Sb 31%, Co 21%"}, {"frequency_cm-1": 124, "symmetry": "A (∥ c)", "relative_intensity": 0, "raman_active": true, "kinetic_energy": "F 72%, Sb 20%"}, {"frequency_cm-1": 136, "symmetry": "A (∥ c)", "relative_intensity": 0, "raman_active": true, "kinetic_energy": "F 67%, Co 18%"}, {"frequency_cm-1": 143, "symmetry": "E (⊥ c)", "relative_intensity": 6, "raman_active": true, "kinetic_energy": "F 53%, Co 30%"}, {"frequency_cm-1": 156, "symmetry": "A (∥ c)", "relative_intensity": 0, "raman_active": true, "kinetic_energy": "Sb 38%, F 29%, Co 29%"}, {"frequency_cm-1": 158, "symmetry": "E (⊥ c)", "relative_intensity": 3, "raman_active": true, "kinetic_energy": "F 49%, Sb 25%, Co 22%"}, {"frequency_cm-1": 166, "symmetry": "E (⊥ c)", "relative_intensity": 10, "raman_active": true, "kinetic_energy": "F 55%, Sb 22%, Co 20%"}, {"frequency_cm-1": 171, "symmetry": "A (∥ c)", "relative_intensity": 2, "raman_active": true, "kinetic_energy": "F 68%, Co 24%"}, {"frequency_cm-1": 176, "symmetry": "A (∥ c)", "relative_intensity": 8, "raman_active": true, "kinetic_energy": "F 71%"}, {"frequency_cm-1": 179, "symmetry": "E (⊥ c)", "relative_intensity": 0, "raman_active": true, "kinetic_energy": "Sb 53%, F 33%"}, {"frequency_cm-1": 186, "symmetry": "E (⊥ c)", "relative_intensity": 2, "raman_active": true, "kinetic_energy": "F 45%, Sb 40%"}, {"frequency_cm-1": 198, "symmetry": "E (⊥ c)", "relative_intensity": 0, "raman_active": true, "kinetic_energy": "O 72%"}, {"frequency_cm-1": 198, "symmetry": "A (∥ c)", "relative_intensity": 0, "raman_active": true, "kinetic_energy": "O 63%, Co 20%"}, {"frequency_cm-1": 248, "symmetry": "A (∥ c)", "relative_intensity": 2, "raman_active": true, "kinetic_energy": "Sb 57%, Co 29%"}, {"frequency_cm-1": 251, "symmetry": "A (∥ c)", "relative_intensity": 0, "raman_active": true, "kinetic_energy": "Sb 49%, Co 26%, O 21%"}, {"frequency_cm-1": 257, "symmetry": "E (⊥ c)", "relative_intensity": 14, "raman_active": true, "kinetic_energy": "Co 59%, O 23%"}, {"frequency_cm-1": 270, "symmetry": "A (∥ c)", "relative_intensity": 14, "raman_active": true, "kinetic_energy": "Co 50%, O 28%, F 20%"}, {"frequency_cm-1": 271, "symmetry": "E (⊥ c)", "relative_intensity": 13, "raman_active": true, "kinetic_energy": "Co 70%, O 15%"}, {"frequency_cm-1": 292, "symmetry": "A (∥ c)", "relative_intensity": 0, "raman_active": true, "kinetic_energy": "F 46%, Sb 22%, Co 22%", "motion": "stretches Co–F"}, {"frequency_cm-1": 301, "symmetry": "E (⊥ c)", "relative_intensity": 19, "raman_active": true, "kinetic_energy": "O 54%, Sb 30%"}, {"frequency_cm-1": 307, "symmetry": "A (∥ c)", "relative_intensity": 4, "raman_active": true, "kinetic_energy": "F 47%, O 39%", "motion": "stretches Co–F"}, {"frequency_cm-1": 335, "symmetry": "E (⊥ c)", "relative_intensity": 1, "raman_active": true, "kinetic_energy": "F 64%, O 32%", "motion": "stretches Co–F"}, {"frequency_cm-1": 391, "symmetry": "E (⊥ c)", "relative_intensity": 27, "raman_active": true, "kinetic_energy": "F 74%", "motion": "stretches Co–F"}, {"frequency_cm-1": 395, "symmetry": "A (∥ c)", "relative_intensity": 15, "raman_active": true, "kinetic_energy": "F 83%, Co 15%", "motion": "stretches Co–F"}, {"frequency_cm-1": 480, "symmetry": "A (∥ c)", "relative_intensity": 22, "raman_active": true, "kinetic_energy": "O 91%"}, {"frequency_cm-1": 482, "symmetry": "E (⊥ c)", "relative_intensity": 38, "raman_active": true, "kinetic_energy": "O 88%"}, {"frequency_cm-1": 506, "symmetry": "E (⊥ c)", "relative_intensity": 2, "raman_active": true, "kinetic_energy": "O 55%, F 41%", "motion": "stretches Co–F"}, {"frequency_cm-1": 551, "symmetry": "A (∥ c)", "relative_intensity": 0, "raman_active": true, "kinetic_energy": "O 99%"}, {"frequency_cm-1": 577, "symmetry": "A (∥ c)", "relative_intensity": 0, "raman_active": true, "kinetic_energy": "O 95%", "motion": "stretches Sb–O"}, {"frequency_cm-1": 582, "symmetry": "E (⊥ c)", "relative_intensity": 0, "raman_active": true, "kinetic_energy": "O 94%", "motion": "stretches Sb–O"}, {"frequency_cm-1": 712, "symmetry": "E (⊥ c)", "relative_intensity": 100, "raman_active": true, "kinetic_energy": "O 93%", "motion": "stretches Sb–O"}, {"frequency_cm-1": 716, "symmetry": "A (∥ c)", "relative_intensity": 48, "raman_active": true, "kinetic_energy": "O 93%", "motion": "stretches Sb–O"}]}, "structure": {"cell": {"a": 11.527, "c": 7.123}, "sites": [["Co", "9b", 0.0004, 0.5031, 0], ["Sb", "3a", 0, 0, 0.3226], ["Sb", "9b", 0.0954, 0.2143, 0.8965], ["O", "9b", 0.0667, 0.1656, 0.1686], ["O", "9b", 0.1666, 0.0928, 0.8364], ["F", "9b", 0.0161, 0.2552, 0.533], ["F", "9b", 0.0934, 0.6853, 0.1306]], "relaxed_in": "r²SCAN+U (U = 2.3 eV on Co)", "starting_structure": "a measured one from the Crystallography Open Database"}, "ground_state": {"method": "r²SCAN+U", "program": "dft", "energy_above_hull_meV_per_atom": 0, "magnetic_order": "antiferromagnetic"}, "notes_on_the_results": {"notes": ["The Born charges, as means over directions and each element's atoms, are 2.38 for Co, 3.29 for Sb, −1.93 for O and −1.45 for F. A line's dipole needn't follow from the mean Born charges, since their principal values run from −3.20 to −0.84 for O and from −1.87 to −1.16 for F.", "The remaining notes are on the crystal's structure and ground state.", "The crystal's relaxation began in space group I-43m with 19 atoms in the primitive cell, and didn't keep that symmetry."]}, "run_times": {"this_property": ["r²SCAN+U finite-difference Γ-point phonons with their ground state (38 atoms, 32 k-points, spin-polarised): 3.4 h on 16 vCPUs (AMD EPYC).", "r²SCAN+U single point with Berry-phase polarisation, 39 runs (38 atoms, 4×4×4 k-mesh, spin-polarised): 3.4 to 9.2 min each on 16 vCPUs (AMD EPYC), summing to 5.0 h.", "HSE06 single point (38 atoms, 3×3×3 k-mesh, spin-polarised): 20 min on 16 vCPUs (AMD EPYC).", "HSE06 DFPT permittivity and Born charges with their ground state (38 atoms, 3×3×3 k-mesh, spin-polarised): 6.0 h on 32 vCPUs (AMD EPYC).", "Together these used 330 vCPU-hours."]}}